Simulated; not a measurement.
{"formula": "Cs2SrI2Cl2", "space_group": "I4/mmm", "property": "effective masses", "method": {"name": "r²SCAN+rVV10 without spin–orbit coupling or phonons, as the bare bands' conductivity masses, averaged over each edge's carriers at 300 K", "program": "The DFT code and BoltzTraP2 26.3.1", "known_error": "We have no test on bands as narrow as its holes', whose masses depend strongly on the functional, and whose real carriers often hop as small polarons, while in our tests the electrons' masses of 12 semiconductors were 8% off HSE06's."}, "notes": ["A carrier's mass is the harmonic mean over directions.", "The distance to the next band is the least at one k-point, among the states within 0.1 eV of the edge.", "Spin–orbit coupling on its heavy atoms can change the masses markedly.", "Spin–orbit coupling splits a degenerate valence top, and can make the holes' density-of-states mass lighter.", "The remaining notes are on the crystal's structure and ground state.", "The gap of a halide in r²SCAN+rVV10 is typically 25 to 35% too narrow, by our tests.", "With spin–orbit coupling a gap in r²SCAN+rVV10 is usually too narrow, so it needn't be nearer the real one than the gap without."], "structure": {"cell": {"a": 5.622, "c": 19.114}, "sites": [["Cs", "4e", 0, 0, 0.3682], ["Sr", "2a", 0, 0, 0], ["I", "4e", 0, 0, 0.1696], ["Cl", "4c", 0, 0.5, 0]], "relaxed_in": "r²SCAN+rVV10", "starting_structure": "a calculated one, made by putting other elements into a structure from the Materials Project or the Crystallography Open Database and relaxing it with the learned potential PET-OMat"}, "values": {"electron_mass_mₑ": 0.36, "electron_masses_by_direction_mₑ": {"in the ab plane": 0.36, "along c": 0.37}, "electron_density_of_states_mass_mₑ": 0.35, "effective_density_of_conduction_states_at_300_K_per_cm3": 5.2e+18, "conduction_bottom_at": "Γ", "distance_to_the_next_conduction_band_eV": 0.26, "hole_mass_mₑ": 3.1, "hole_masses_by_direction_mₑ": {"in the ab plane": 2.4, "along c": 6.5}, "hole_density_of_states_mass_mₑ": 5.7, "effective_density_of_valence_states_at_300_K_per_cm3": 3.4e+20, "valence_top_at": "Γ", "distance_to_the_next_valence_band_eV": 0.0}, "ground_state": {"method": "r²SCAN+rVV10", "program": "dft", "energy_above_hull_meV_per_atom": 22, "magnetic_order": "none"}, "notes_on_the_results": {"notes": ["Two bands meet at the valence top, to within 5 meV."]}, "run_times": {"this_property": ["r²SCAN+rVV10 single point with band energies, 2 runs (7 atoms, 32 k-points): 14 s (bands at 30 k-points) and 16 s (bands at 16 k-points) on 4 vCPUs (Intel Xeon).", "r²SCAN+rVV10 single point with band energies, 4 runs (7 atoms, 32 k-points): from 8 s to 25 s (both of those: bands at 320 k-points) on 16 vCPUs, summing to 52 s.", "BoltzTraP2, band interpolation and Boltzmann transport (7 atoms, 7 bands, 429 irreducible k-points): 10 s on 4 vCPUs (AMD EPYC).", "Together these used 17 vCPU-minutes."]}}